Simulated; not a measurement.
{"formula": "Ni2PdSb", "space_group": "Pmmn", "property": "Bader charges", "method": {"name": "r²SCAN, with Bader's analysis of the density", "program": "our DFT code", "known_error": "In our tests on over 100 crystals, our DFT code's and VASP's mean charges of an element differed by 0.01 e in the median, and by about 0.3 e at most, in perchlorates, where our DFT code's match a calculation with all the electrons."}, "notes": ["A Bader charge is not an oxidation state: in a salt it's usually smaller, and in an alloy it also counts how the atoms share the space.", "Our own script averages the atoms' charges, and gives any maximum of the density on a bond between two like atoms of a non-metal or metalloid to those atoms.", "Electrons between the atoms, as in an electride, count as an atom's unless the density has a maximum there.", "The values leave out spin–orbit coupling."], "structure": {"origin_choice": 2, "cell": {"a": 4.326, "b": 5.682, "c": 4.494}, "sites": [["Ni", "4e", 0.25, 0.001, 0.1875], ["Pd", "2a", 0.25, 0.25, 0.6919], ["Sb", "2b", 0.25, 0.75, 0.7087]], "relaxed_in": "r²SCAN", "starting_structure": "a calculated one from the Alexandria database"}, "values": {"mean_charges_e": {"Ni": 0.02, "Pd": -0.38, "Sb": 0.34}, "mean_basin_volumes_Å3": {"Ni": 11.3, "Pd": 15.5, "Sb": 17.1}}, "ground_state": {"method": "r²SCAN", "program": "our DFT code", "energy_above_hull_meV_per_atom": 76, "magnetic_order": "none"}, "run_times": {"this_property": ["Our DFT code, r²SCAN single point with Bader charges (8 atoms, 768 k-points): 39 s on 4 vCPUs (AMD EPYC)."]}}